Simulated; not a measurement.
{"material": "amorphous Cu₅₉B₂₁Pd₁₃Zr₇", "nominal_atomic_percent": {"B": 21.0, "Cu": 59.0, "Pd": 13.0, "Zr": 7.0}, "how_its_cells_were_made": "The learned potential PET-MAD-S 1.6 cooled 6 melts of about 100 atoms (starting temperature 2800 to 3300 K) at 77 to 90 K/ps, with its pressure corrected to DFT's, to 45% of their starting temperature, and then to 300 K in a few ps. VASP, in r²SCAN at one k-point, without spin, then relaxed each glass's atoms and volume at 0 K. So fast a quench leaves more disorder than a real glass has, and the composition may really crystallise or unmix.", "cell": "Number 4 of 6. One cell's values scatter about the glass's.", "atoms_in_the_cell": {"B": 21, "Cu": 59, "Pd": 13, "Zr": 7}, "structure": {"method": "A learned potential's quench, relaxed in r²SCAN by VASP.", "cubic_cell_side_angstrom": 10.55, "positions_angstrom": {"B": [[7.33, 7.7, 6.91], [1.82, 7.52, 9.62], [1.03, 0.49, 6.02], [0.63, 5.07, 6.54], [0.22, 2.73, 1.72], [8.66, 0.56, 0.83], [0.61, 4.1, 8.01], [3.41, 4.87, 3.74], [7.45, 5.45, 0.41], [9.9, 3.15, 3.22], [8.55, 7.48, 8.11], [8.88, 5.81, 1.18], [6.0, 9.54, 2.69], [10.24, 8.43, 4.27], [4.46, 0.99, 5.64], [3.32, 7.53, 6.59], [5.81, 7.96, 3.36], [5.15, 0.91, 7.16], [10.48, 2.52, 8.42], [3.84, 2.03, 0.56], [5.44, 2.68, 0.78]], "Cu": [[4.87, 0.08, 1.02], [5.76, 6.4, 9.99], [3.58, 6.87, 8.62], [0.05, 1.29, 0.14], [3.92, 9.08, 3.05], [2.84, 0.55, 9.87], [4.18, 2.89, 6.93], [5.04, 4.87, 8.05], [10.39, 8.22, 8.58], [4.51, 7.53, 4.88], [2.6, 1.47, 4.86], [9.83, 1.08, 2.54], [2.96, 0.82, 7.39], [4.15, 5.44, 5.83], [7.09, 6.53, 2.24], [8.69, 9.29, 7.07], [9.0, 10.01, 9.6], [2.32, 8.99, 8.08], [6.76, 6.76, 5.08], [3.93, 3.3, 2.23], [6.29, 2.78, 3.01], [0.68, 0.42, 8.31], [1.67, 3.21, 3.17], [6.57, 3.89, 9.86], [8.37, 2.14, 4.29], [0.22, 1.9, 4.66], [10.0, 5.85, 8.44], [5.37, 8.05, 1.2], [7.39, 0.49, 2.62], [5.61, 5.03, 3.76], [6.71, 2.92, 7.75], [1.21, 2.47, 6.76], [1.8, 5.32, 9.66], [2.15, 2.7, 8.96], [3.45, 6.49, 0.43], [5.67, 4.77, 1.36], [4.68, 9.69, 8.26], [1.97, 3.17, 0.74], [0.07, 4.63, 4.54], [9.24, 10.3, 4.71], [4.37, 3.14, 4.59], [2.62, 4.67, 7.56], [2.17, 5.4, 2.13], [8.65, 2.04, 9.21], [2.24, 4.08, 5.29], [7.23, 9.44, 0.7], [0.52, 9.06, 6.31], [4.19, 6.57, 2.72], [3.96, 4.14, 10.13], [6.87, 1.25, 0.06], [9.81, 6.72, 3.07], [10.44, 4.76, 2.02], [6.39, 1.92, 5.55], [8.32, 7.24, 10.21], [3.57, 8.81, 10.36], [1.46, 6.85, 7.33], [6.77, 8.53, 8.88], [6.46, 4.4, 5.89], [5.36, 7.35, 7.17]], "Pd": [[3.28, 9.53, 5.7], [4.9, 1.78, 9.19], [10.3, 3.87, 10.12], [7.0, 0.41, 7.97], [9.37, 1.16, 6.77], [0.2, 6.77, 0.43], [1.19, 9.94, 3.99], [1.06, 9.42, 10.38], [7.43, 5.66, 8.02], [8.17, 4.71, 3.86], [7.96, 8.49, 3.56], [1.92, 8.03, 2.08], [4.85, 0.78, 3.57]], "Zr": [[1.82, 6.94, 4.59], [2.2, 0.67, 1.92], [9.06, 3.76, 6.69], [9.37, 6.83, 5.83], [8.27, 3.17, 1.31], [6.26, 9.65, 5.5], [9.84, 9.11, 1.75]]}}, "density": {"method": "The volume that VASP's r²SCAN gave after the learned potential's quench.", "known_error": "Against 31 measured amorphous metals it was 3% high on average, and its root-mean-square error in a change was 9%.", "g_per_cm3": 8.48}, "resistivity": {"method": "Calculated by the Kubo–Greenwood formula, in r²SCAN without spin, by our plane-wave PAW DFT code, at 500 eV on a shifted 3×3×3 mesh. The formula's delta function is broadened to a half-width of 0.1 eV at 1/e of its height. The conductivity is averaged over the axes. The structure is VASP's relaxed one, with no thermal motion, so the temperature enters only by the Fermi function. Spin–orbit coupling, localisation beyond the cell, and a real sample's impurities, voids and surfaces are left out.", "known_error": "It narrowly missed our bar on 93 measured amorphous metals with under 40% of Mn, Fe and Co. It was about 10% low on average, and the root-mean-square error of the logarithm was 26% (32% among films), against 53% for one constant. By a split made afterwards, the 71 that are based on transition metals give 21% against 28%, with 83% of clearly different pairs in the right order, where our bar is 85%. All ten that measure over 300 µΩ cm came out at 0.4 to 0.7 of that. Only one of the 93 held nitrogen, and none was a boride or phosphide of an early transition metal.", "cautions": ["Some of these results are doubtful; see the notes after them."], "at_300_k_microohm_cm": 152.0, "at_other_broadenings_microohm_cm": {"0.05 eV": 151.0, "0.2 eV": 152.0, "0.4 eV": 147.0}, "notes_on_the_results": {"cautions": ["In this cell, the program found no broadening at which the conductivity is level at 300 K.", "Among the checked alloys that were calculated at 100 to 200 µΩ cm, one constant did as well as this method (22%), so a small difference from another such alloy may not be real."]}}, "density_of_states": {"method": "Our sums over the same levels, in r²SCAN without spin, by our plane-wave PAW DFT code, each broadened by exp(−x²/s²) with s = 0.15 eV, and counting both spins.", "known_error": "It wasn't checked against measurements. A measured Sommerfeld coefficient is larger than the bare one, by the electrons' coupling to vibrations and spins.", "at_the_fermi_level_per_ev_and_atom": 0.32}, "run_times": ["r²SCAN ground state and Kubo–Greenwood sums in our DFT code (100 atoms): 198 s on 16 vCPUs (AMD EPYC)."]}